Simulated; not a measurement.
{"formula": "LaMn7O12", "space_group": "C2/m", "property": "plasma frequency and Fermi velocity", "method": {"name": "r²SCAN+U (U = 1.7 eV on Mn)", "program": "The DFT code and BoltzTraP2 26.3.1", "known_error": "In our tests on 28 metals, its plasma frequencies missed the measured ones by 13% in the median and were mostly too high, most of all in the magnets Fe and FeSn, at 1.7 and 2.6 times the measured."}, "notes": ["BoltzTraP2 interpolated the bands from 744 irreducible k-points. The sums over the Fermi surface are at 300 K, without spin–orbit coupling. The plasma frequency is Drude's, unscreened. All electrons are taken to have one mean free path λ, which isn't calculated. Correlations that make electrons heavier are left out.", "These figures depend on the U, and this method can leave a real Mott insulator metallic.", "These are the figures of the magnetic order that is given, and can change much with that order.", "The remaining notes are on the crystal's structure and ground state.", "r²SCAN+U can choose the wrong magnetic order, or give one to a crystal that really has none."], "caution": "The crystal's structure or ground state is in some doubt; see the notes after the results.", "values": {"plasma_frequency_eV": 2.02, "rms_fermi_velocity_1e5_m_per_s": 3.46, "resistivity_times_mean_free_path_1e-16_ohm_m2": 45.7, "lowest_plasma_frequency_eV": 1.72, "highest_plasma_frequency_eV": 2.16, "resistivity_times_mean_free_path_along_best_axis_1e-16_ohm_m2": 40.4, "resistivity_times_mean_free_path_along_worst_axis_1e-16_ohm_m2": 59.4, "spin_polarisation_of_current_percent": 100}, "structure": {"cell": {"a": 10.565, "b": 7.473, "c": 7.477, "beta": 134.61}, "sites": [["La", "2a", 0, 0, 0], ["Mn", "2b", 0, 0.5, 0], ["Mn", "2c", 0, 0, 0.5], ["Mn", "2d", 0, 0.5, 0.5], ["Mn", "4e", 0.25, 0.25, 0], ["Mn", "4f", 0.25, 0.25, 0.5], ["O", "4i", 0.1726, 0, 0.8651], ["O", "4i", 0.1776, 0, 0.4879], ["O", "8j", 0.0081, 0.3096, 0.8327], ["O", "8j", 0.1905, 0.3242, 0.6874]], "relaxed_in": "r²SCAN+U (U = 1.7 eV on Mn)", "starting_structure": "a calculated one from the Materials Project"}, "ground_state": {"method": "r²SCAN+U", "program": "dft", "energy_above_hull_meV_per_atom": 7, "magnetic_order": "ferromagnetic", "kind_of_order_is_decided_in_this_method": false}, "notes_on_the_results": {"notes": ["The plasma frequency is 2.16 eV at 15° from c, 2.14 along b and 1.72 at 15° from the normal to the bc plane, with a root mean square of 2.02.", "The resistivity times λ is 40.4 × 10⁻¹⁶ Ω m² at 13° from c, 41.7 along b and 59.4 at 13° from the normal to the bc plane, with a harmonic mean of 45.7.", "The mean plasma frequency is 2.02 eV for the majority spin and 0.00 eV for the minority spin, which add in squares. In these sums the two spins have 0.14 and 0.00 states per eV and atom. With one relaxation time, the current's spin polarisation is 100%, in favour of the majority spin.", "The remaining notes are on the crystal's structure and ground state.", "The crystal comes out as a metal with its U, which suits insulators: a U favours moments, and an order of charges or orbitals that would open a gap can be missed."]}, "run_times": {"this_property": ["r²SCAN+U single point with band energies, 6 runs (20 atoms, 448 k-points, spin-polarised): from 61 s (bands at 282 k-points) to 3.2 min (bands at 320 k-points) on 16 vCPUs, summing to 15 min.", "BoltzTraP2, band interpolation and Boltzmann transport, 3 runs (20 atoms, 6 bands): from 3 s (100 irreducible k-points) to 4 s (744 irreducible k-points) on 4 vCPUs (Intel Xeon), summing to 10 s.", "Together these used 3.9 vCPU-hours."]}}